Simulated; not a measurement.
{"formula": "Rb2TcClF5", "space_group": "I4mm", "property": "band gap", "method": {"name": "HSE06, without phonons or spin–orbit coupling", "program": "dft", "known_error": "In our one test on a magnet of a 4d or 5d metal HSE06's gap was about 2 eV wider than the measured one, and in 44 magnetic insulators of 3d metals it missed by 0.7 eV on average."}, "notes": ["Whether the gap is direct is judged in the zone of the magnetic cell, which is twice as large as the crystal's primitive cell and folds its bands.", "Excitations within a partly filled d shell can absorb light far below this gap.", "The remaining notes are on the crystal's structure and ground state.", "r²SCAN can choose the wrong magnetic order, or give one to a crystal that really has none."], "values": {"band_gap_eV": 4.23, "gap_type": "indirect, but nearly direct", "least_direct_gap_eV": 4.25}, "structure": {"cell": {"a": 6.525, "c": 8.378}, "sites": [["Rb", "4b", 0, 0.5, 0], ["Tc", "2a", 0, 0, 0.243], ["Cl", "2a", 0, 0, 0.9627], ["F", "2a", 0, 0, 0.474], ["F", "8c", 0.2106, 0.2106, 0.2453]], "relaxed_in": "r²SCAN", "starting_structure": "a calculated one from the Alexandria database"}, "ground_state": {"method": "r²SCAN", "program": "dft", "energy_above_hull_meV_per_atom": 40, "band_gap_eV": 2.69, "magnetic_order": "antiferromagnetic"}, "run_times": {"this_property": ["HSE06 single point with band energies (18 atoms, 32 k-points, bands at 1 k-point, spin-polarised): 23 s on 16 vCPUs (AMD EPYC)."]}}